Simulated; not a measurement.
{"formula": "LiVMoF6", "space_group": "P-31c", "property": "magnetic ordering temperature, exchange couplings and magnons", "method": {"name": "r²SCAN+U (U = 1 eV on V and 2.7 eV on Mo) fit to collinear orders' energies, with a classical Monte Carlo", "program": "The DFT code and UppASD 6.0.2", "known_error": "On oxides and fluorides with a U it was mostly too low, and came within a quarter of the measured ordering temperature for 7 of 9 in our first test but only 1 of 11 in a second, where it gave 0.1 to 2 times the measured one, and it was far too high for a ferromagnetic iodide."}, "notes": ["The couplings are from the energies of collinear orders, with the relaxed crystal held. 12 runs were made, in cells of up to 36 atoms. The k-meshes have 24 to 48 points.", "The magnons are from linear spin-wave theory without anisotropy.", "The Curie–Weiss temperature is much rougher than an ordering temperature, and can have the wrong sign where couplings compete.", "A coupling's neighbours are the number of such pairs that an atom of its first site has, on average.", "With the same couplings, quantum spins S would have mean-field and Curie–Weiss temperatures (S + 1)/S times as large as these classical ones.", "With a U the couplings and magnons may still be too strong. Classical spins order too low, which can hide that in the temperature.", "The remaining notes are on the crystal's structure and ground state.", "The gap in r²SCAN+U may be too narrow, but a U on Mo or W can also open a gap in a crystal that is really a metal.", "r²SCAN+U can choose the wrong magnetic order, or give one to a crystal that really has none."], "caution": "The crystal's structure or ground state is in some doubt; see the notes after the results.", "values": {"curie_temperature_K": 4.6, "mean_field_temperature_K": 6.4, "curie_weiss_temperature_K": 6.4, "model_keeps_the_order": true, "magnon_bandwidth_meV": 2.3, "spin_wave_stiffness_meV_Å2": 2.6, "exchange_stiffness_pJ_per_m": 0.06, "mean_spins_with_what_they_induce_μB": {"V": 3.0, "Mo": 3.0}, "chief_couplings": [{"pair": "V–Mo", "distance_Å": 3.75, "neighbours": 6, "J_meV": 0.28}, {"pair": "V–Mo", "distance_Å": 6.35, "neighbours": 6, "J_meV": 0.0}, {"pair": "Mo–Mo", "distance_Å": 4.6, "neighbours": 2, "J_meV": -0.02}, {"pair": "Mo–Mo", "distance_Å": 5.13, "neighbours": 6, "J_meV": -0.01}, {"pair": "V–V", "distance_Å": 5.13, "neighbours": 6, "J_meV": 0.01}, {"pair": "V–V", "distance_Å": 5.47, "neighbours": 6, "J_meV": -0.01}]}, "structure": {"cell": {"a": 5.13, "c": 9.206}, "sites": [["Li", "2c", "1/3", "2/3", 0.25], ["V", "2d", "2/3", "1/3", 0.25], ["Mo", "2b", 0, 0, 0], ["F", "12i", 0.0101, 0.3375, 0.1292]], "relaxed_in": "r²SCAN+U (U = 1 eV on V and 2.7 eV on Mo)", "starting_structure": "a calculated one from the Alexandria database"}, "ground_state": {"method": "r²SCAN+U", "program": "dft", "energy_above_hull_meV_per_atom": 3, "magnetic_order": "ferromagnetic"}, "notes_on_the_results": {"notes": ["They are fitted to E = −Σ J e·e over pairs of unit vectors, so a positive J favours parallel spins. There are 7 couplings, out to 6.9 Å, which take in those of longer bonds. Of the couplings, 1 is too small to tell from none, and taken as none. The fit has no separate term for one bond within that reach, at 6.89 Å, so its coupling is either missing or taken in by others. The fit misses the energies by 0.01 meV per spin, where those energies span 1.7 meV per spin.", "All of one atom's couplings add up to: V +1.73, Mo +1.58 meV.", "In the model this order is stable against every small turn, so no spiral, canting or other order lies lower.", "The remaining notes are on the crystal's structure and ground state.", "The lowest calculated mixture of competing phases rests on the fitted energy of Mo, with which that metal's compounds are usually off by 0.1 eV for each of its atoms, and seldom by over 0.3. Alloys and other metal-rich compounds of Mo are left out in r²SCAN+U, and one of them might lower the mixture."]}, "run_times": {"this_property": ["r²SCAN+U single point, 5 runs (18 atoms, 48 k-points, spin-polarised): 14 to 22 s each on 4 vCPUs (Intel Xeon), summing to 92 s.", "r²SCAN+U single point, 7 runs (36 atoms, 24 k-points, spin-polarised): 14 to 36 s each on 16 vCPUs (Intel Xeon), summing to 2.5 min.", "UppASD, classical Heisenberg Monte Carlo temperature scan with the model's ground state and spin waves (4 spins and 44 couplings per cell, supercells of some thousands of spins): 15 s on 16 vCPUs (AMD EPYC).", "Together these used 49 vCPU-minutes."]}}